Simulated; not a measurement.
{"formula": "ScMgZr4", "space_group": "P2_1/m", "property": "orbital make-up of the electronic states", "method": {"name": "r²SCAN, with Löwdin's projections of the states", "program": "our DFT code", "known_error": "In our tests on 61 crystals, our DFT code and VASP agreed within 0.05 eV on a centre and 1 point on a share nine times in ten, but another choice of orbitals often changes a share by 10 to 60% of itself, and typically moves a centre by 0.1 eV, or by 0.3 for an early metal's d and 0.7 for a metal's p."}, "notes": ["Our DFT code projects the states on free atoms' orbitals, made orthogonal by Löwdin's method, and our own script averages over energy, so counts and shares are approximate.", "A shell's centre is the mean energy of the middle 80% of its filled states, over all its element's atoms, and its marks are the means around their 10% and 90% points. Its count includes its share of the bonds, so a formally empty shell has one too.", "Energies are from the Fermi level, and states are counted down to −17 eV. A shell may have gaps between its marks, so its centre is a mean and needn't be a level. Weight in a distant band can pull a mark far out, and the centre too.", "Densities of states are of both spins, and are converged to about 5%, except beside narrow peaks and in dips. Those at the Fermi level are averaged over about 0.1 eV, so beside a steep edge they take in its tail.", "The rest of the states lies in shells that aren't named, such as most elements' outer s, or in no orbital, as between the atoms. Most metals' empty p shells aren't projected on, so their neighbours' counts and shares take in part of that weight.", "The d shell of Sc is wide enough to take in part of the neighbours' states, so its weight in the filled states and at the Fermi level can be too high."], "caution": "The crystal's structure or ground state is in some doubt; see the notes after the results.", "structure": {"cell": {"a": 5.591, "b": 6.393, "c": 7.828, "beta": 91.3}, "sites": [["Sc", "2e", 0.1617, 0.25, 0.3324], ["Mg", "2a", 0, 0, 0], ["Zr", "2e", 0.5041, 0.25, 0.9991], ["Zr", "2e", 0.8367, 0.25, 0.6631], ["Zr", "4f", 0.3469, 0.5008, 0.6583]], "relaxed_in": "r²SCAN", "starting_structure": "a calculated one from the Alexandria database"}, "values": {"filled_shells": {"Sc 3d": {"electrons_per_atom": 1.8, "centre_eV": -1.19, "lower_mark_eV": -2.5, "upper_mark_eV": -0.2}, "Zr 4d": {"electrons_per_atom": 3.2, "centre_eV": -1.29, "lower_mark_eV": -2.6, "upper_mark_eV": -0.3}}, "states_at_the_fermi_level_per_eV_per_atom": 1.33, "mean_states_per_eV_per_atom_in_ranges_from_the_fermi_level": {"−1.5 to 0 eV": 1.17, "−0.3 to 0 eV": 1.19, "0 to 0.3 eV": 1.27, "0 to 1.5 eV": 1.19}, "shares_at_the_fermi_level_percent": {"Zr 4d": 68, "Sc 3d": 12, "the rest": 20}, "states_at_the_fermi_level_per_eV_per_atom_of_its_element": {"Sc 3d": 0.93, "Zr 4d": 1.35}}, "ground_state": {"method": "r²SCAN", "program": "our DFT code", "energy_above_hull_meV_per_atom": 108, "magnetic_order": "antiferromagnetic"}, "notes_on_the_results": {"notes": ["Within 1.5 eV of the Fermi level the density of states, per eV and atom and averaged over about 0.1 eV, is highest (1.34) at +0.05 eV. Within 1.5 eV of the Fermi level it is lowest (1.01) at −0.85 eV.", "The remaining notes are on the crystal's structure and ground state.", "DFT often gives a metal weak moments that the real one lacks, so this one's may not be real."]}, "run_times": {"this_property": ["Our DFT code, r²SCAN single point with density of states (24 atoms, 112 k-points, 588-point k-mesh for the density of states, spin-polarised): 11 min on 16 vCPUs (AMD EPYC)."]}}